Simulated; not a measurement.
{"formula": "Ni2PtSb6", "space_group": "P-31m", "property": "relaxed structure and formation energy", "method": {"name": "r²SCAN", "program": "dft", "known_error": "On compounds other than oxides and halides in our tests, it missed measured formation enthalpies by 0.06 eV per atom and volumes by 1.6% on average. Its competing phases and elements may have used any of our builds. Put on one zero, their energies agreed within 0.13 meV per atom in nine of ten, but about one magnetic run in fifty ended in another state."}, "notes": ["A learned potential took the relaxation's first steps, and DFT finished it. No distortion of lower symmetry was looked for, except any that an order of spins or orbitals brings, so the crystal may be unstable against one.", "The values with spin–orbit coupling rest on a further run, with no atom moved. All the others leave it out.", "The hull is built from a list of measured and predicted phases of these elements, in the same method. Most of those were relaxed by a learned potential and then loosely by DFT, which in a few left the potential's cell as it was.", "In our tests the cohesive energies of 22 transition metals missed by 0.4 eV per atom on average, and a compound carries its elements' errors in proportion.", "The states at the Fermi level are averaged over about 0.1 eV.", "The formation energy is relative to ferromagnetic fcc Ni, fcc Pt and rhombohedral Sb.", "Our list of phases has no other structure of this formula, so none was compared."], "structure": {"cell": {"a": 6.673, "c": 5.148}, "sites": [["Ni", "2c", "1/3", "2/3", 0], ["Pt", "1b", 0, 0, 0.5], ["Sb", "6k", 0.3617, 0, 0.2635]], "relaxed_in": "r²SCAN", "before_relaxation": {"source": "a calculated one from the Alexandria database", "space_group": "P-31m", "cell": {"a": 6.728, "c": 5.18}, "sites": [["Ni", "2c", "1/3", "2/3", 0], ["Pt", "1b", 0, 0, 0.5], ["Sb", "6k", 0.3609, 0, 0.2633]]}}, "values": {"formation_energy_eV_per_atom": -0.265, "energy_above_hull_meV_per_atom": 40, "cohesive_energy_eV_per_atom": 3.63, "band_gap_eV": 0.0, "states_at_fermi_level_per_eV_per_atom": 0.27, "unenhanced_sommerfeld_coefficient_mJ_per_K2_per_mol_of_atoms": 0.64, "density_g_per_cm3": 8.73, "volume_Å3_per_atom": 22.05, "magnetic_order": "none", "formation_energy_with_spin_orbit_eV_per_atom": -0.257, "band_gap_with_spin_orbit_eV": 0.0, "states_at_fermi_level_with_spin_orbit_per_eV_per_atom": 0.28, "dimensions_of_bonding": 3, "is_polar": false, "nearest_neighbours_Å": {"Ni–Sb": 2.53, "Pt–Sb": 2.7}, "neighbours": {"Ni": "6 Sb at 2.53 Å [octahedron, angles 81 to 94°]", "Pt": "6 Sb at 2.70 Å [octahedron, angles 79 to 101°]", "Sb": "2 Ni at 2.53 Å, 1 Pt at 2.70 Å and 1 Sb at 3.06 Å"}, "shortest_distances_of_other_pairs_Å": {"Ni–Ni": 3.85}, "lowest_mixture_of_other_formulas": [{"formula": "NiSb2", "space_group": "Pnnm", "share_of_atoms": 0.667, "formation_energy_eV_per_atom": -0.193, "structure_is_from": "the Materials Project"}, {"formula": "PtSb2", "space_group": "Pa-3", "share_of_atoms": 0.333, "formation_energy_eV_per_atom": -0.53, "structure_is_from": "the Materials Project"}], "energy_above_that_mixture_meV_per_atom": 40}, "notes_on_the_results": {"notes": ["No lower state came from starting with parallel spins.", "Its electrons could fill whole bands, but these overlap the next by at least 0.93 eV."]}, "run_times": {"relaxation_and_ground_state": ["The learned potential PET-OMat, first guess at the structure, which DFT may not use (9 atoms): 8 s on 4 vCPUs (AMD EPYC).", "r²SCAN single point, 5 runs (9 atoms): from 11 s (162 k-points, light settings) to 25 s (640 k-points) on 4 vCPUs (AMD EPYC), summing to 80 s.", "r²SCAN relaxation (9 atoms, 252 k-points, 5 steps): 10 s on 16 vCPUs (AMD EPYC).", "r²SCAN single point with band energies (9 atoms, 288 k-points, bands at 157 k-points): 10 s on 16 vCPUs (AMD EPYC).", "r²SCAN single point with density of states (9 atoms, 96 k-points, 768-point k-mesh for the density of states): 14 s on 4 vCPUs (AMD EPYC).", "r²SCAN+SOC single point with density of states (9 atoms, 96 k-points, 768-point k-mesh for the density of states): 22 s on 16 vCPUs (AMD EPYC).", "Together these used 18 vCPU-minutes."]}}